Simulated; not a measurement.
{"formula": "Na2In2Se3S", "space_group": "C2", "property": "band gap", "method": {"name": "HSE06, without phonons or spin–orbit coupling, but for the values that name the coupling", "program": "dft", "known_error": "In our tests on 150 semiconductors to which it gave 1 to 4 eV, HSE06 missed the measured gap by 0.3 eV on average, and was up to about 1 eV too narrow in ionic ones."}, "structure": {"cell": {"a": 11.921, "b": 6.788, "c": 6.721, "beta": 123.3}, "sites": [["Na", "4c", 0.1143, 0, 0.8552], ["In", "4c", 0.1234, 0.5148, 0.3775], ["Se", "2a", 0, 0.2973, 0], ["Se", "4c", 0.2501, 0.2641, 0.7202], ["S", "2b", 0, 0.7199, 0.5]], "relaxed_in": "r²SCAN+rVV10", "starting_structure": "a calculated one from the Open Quantum Materials Database"}, "values": {"band_gap_eV": 2.49, "gap_type": "direct", "valence_top_at": "Γ", "conduction_bottom_at": "Γ", "least_direct_gap_eV": 2.49, "band_gap_with_spin_orbit_eV": 2.46}, "measured": ["Measured on NaInS0.5Se1.5 (alloy, R-3m): band gap 2.48 eV (optical reflectance)."], "ground_state": {"method": "r²SCAN+rVV10", "program": "dft", "energy_above_hull_meV_per_atom": 49, "band_gap_eV": 2.02, "magnetic_order": "none"}, "notes_on_the_results": {"notes": ["The gap with spin–orbit coupling is HSE06's, less the 0.03 eV that the coupling takes from the gap in r²SCAN on this structure."]}, "run_times": {"this_property": ["HSE06 single point with band energies (8 atoms, 48 k-points, bands at 2 k-points): 27 s on 16 vCPUs (Intel Xeon).", "r²SCAN single point, 2 runs (8 atoms): 7 s (48 k-points) and 17 s (180 k-points) on 4 vCPUs (AMD EPYC).", "r²SCAN single point with band energies, 2 runs (8 atoms, 48 k-points): 14 s (bands at 68 k-points) and 17 s (bands at 5 k-points) on 4 vCPUs.", "r²SCAN+SOC single point with band energies (8 atoms, 48 k-points, with a search for the band edges over many further k-points): 18 s on 16 vCPUs (AMD EPYC).", "Together these used 16 vCPU-minutes.", "Of these, the runs added for a study of the band edges with spin–orbit coupling (methods run: r²SCAN, r²SCAN+SOC) used 8.5 vCPU-minutes.", "A calculation may also rest on runs that weren't added for it."]}}